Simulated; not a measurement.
{"material": "amorphous ZrO₂ on GaSb", "family": "amorphous insulators on silicon, germanium and other cubic channels", "design": {"channel": "GaSb", "host": "Zr", "guest": null, "share": 0.3, "nitrogen": 0}, "what": "one periodic stack of amorphous ZrO₂ and GaSb(001), with two interfaces", "formula": "Ga48Zr50O112Sb40", "method": "A stack is periodic, with two abrupt interfaces on GaSb(001), and has no native oxide, interlayer, hydrogen or fixed charge. Both of the channel's faces end in Ga. The insulator has just enough extra anions to take the electrons of the faces' cut bonds. The insulator was melted and quenched between the faces by the learned potential PET-MAD, with every mass set to 25 u, under restraints that keep the channel whole, its back bonds free of anions, the anions apart and the film unpolarised. Then r²SCAN relaxed it for up to about eight steps at one k-point, with the channel's inner planes held, and lined up the two sides by the potentials at their atoms. The insulator's edges are medians over 6 cells of the glass alone, which PET-MAD quenched and r²SCAN relaxed. They are from PBE0 with 1/ε∞ of exact exchange, in one snapshot of PET-MAD's zero-point and 300 K vibrations. The channel's edges are HSE06's at r²SCAN's lattice, with the valence edge raised as spin–orbit coupling raises r²SCAN's. The code is our DFT code, but for the channel's lattice and spin–orbit shift and the glass's ε∞, which are VASP's.", "check_against_measurements": {"summary": "This method failed its check, against internal photoemission from one group on 12 channels and photoemission from seven groups on silicon. Between channels, a change in the insulator's conduction edge over the channel's valence edge was 0.68 eV off (root mean square), where 0.5 was allowed and predicting no change gives 0.70. A change of insulator was 0.69 eV off for electrons, against 0.64, and 0.87 for holes, against 0.92. Without silica, both were about twice as far off as predicting no change. Against internal photoemission, the conduction edges of insulators other than silica lay 0.5 eV too low on silicon, on average, and 0.5 eV too high on germanium. Barriers for holes were 0.7 eV too high on average, and Al₂O₃'s and HfO₂'s on silicon 0.9 to 2.3 eV too high. Nine of the alloy channels weren't compared, SiGe among them. The channel's gap, which the barrier for electrons subtracts, is unchecked, as are the density, the permittivity and the bonds.", "properties": {}}, "caveats": ["The potential feels no long-range field, and it sets where the ions near the interface end up, and so the interface's dipole. Melting eight pairs again in r²SCAN moved their mean barriers by up to 0.7 eV, and the standard errors leave that out.", "A stack has a gap if r²SCAN gives it over 0.3 eV at its one k-point. The others are averaged in, and the mean is unsound if they are the majority.", "By our own rule, a cell is partly crystallised if its cations' strongest Bragg peak is over half a perfect crystal's. Glassy ones have 0.15 to 0.4 of it, and some lie between.", "The hybrid's gaps of these glasses can miss those of real films by about 2 eV either way. Silica's is 9.9 eV against a measured 8.9 (Afanas'ev and Stesmans, 2000)."], "this_stack": {"electron_barrier_ev": 1.686, "hole_barrier_ev": 3.245, "r2scan_gap_at_one_k_point_ev": 1.134}, "mean_of_all_stacks": {"electron_barrier_ev": 1.634, "hole_barrier_ev": 3.298, "percent_with_a_gap": 100.0}, "partly_crystallised": false, "strongest_bragg_peak_of_the_cations": 0.293, "mean_atom_of_the_channel_faces": {"bonds_to_insulator_anions": 2.062, "bonds_to_insulator_cations": 0.0, "bonds_along_the_face": 0.0, "share_with_under_four_bonds": 0.0}, "largest_force_left_ev_angstrom": 0.036, "quench_ps": 13.8, "structure_from_learned_potential": {"lattice_angstrom": [[12.272, 0.0, 0.0], [0.0, 12.272, 0.0], [0.0, 0.0, 31.805]], "sites_fractional": [["Ga", 0.9764, 0.9632, 0.4825], ["Ga", 0.2446, 0.2532, 0.4895], ["Ga", 0.0347, 0.5481, 0.4825], ["Ga", 0.2588, 0.7187, 0.4881], ["Ga", 0.5437, 0.0394, 0.4896], ["Ga", 0.7408, 0.2467, 0.4902], ["Ga", 0.4455, 0.4555, 0.4847], ["Ga", 0.7706, 0.7725, 0.4736], ["Sb", 0.1253, 0.3809, 0.4388], ["Sb", 0.3801, 0.1291, 0.442], ["Sb", 0.1349, 0.866, 0.4383], ["Sb", 0.3738, 0.6121, 0.4328], ["Sb", 0.6161, 0.3686, 0.4386], ["Sb", 0.8812, 0.132, 0.4387], ["Sb", 0.6197, 0.8831, 0.434], ["Sb", 0.8849, 0.6308, 0.4309], ["Ga", 0.0024, 0.2537, 0.3881], ["Ga", 0.2532, 0.0017, 0.39], ["Ga", 0.009, 0.756, 0.3847], ["Ga", 0.2447, 0.4953, 0.3852], ["Ga", 0.4978, 0.2466, 0.3874], ["Ga", 0.7538, 0.0059, 0.3879], ["Ga", 0.5003, 0.7495, 0.3867], ["Ga", 0.7468, 0.4974, 0.3885], ["Sb", 0.125, 0.125, 0.3376], ["Sb", 0.375, 0.375, 0.3376], ["Sb", 0.125, 0.625, 0.3376], ["Sb", 0.375, 0.875, 0.3376], ["Sb", 0.625, 0.125, 0.3376], ["Sb", 0.875, 0.375, 0.3376], ["Sb", 0.625, 0.625, 0.3376], ["Sb", 0.875, 0.875, 0.3376], ["Ga", 0.0, 0.0, 0.2894], ["Ga", 0.25, 0.25, 0.2894], ["Ga", 0.0, 0.5, 0.2894], ["Ga", 0.25, 0.75, 0.2894], ["Ga", 0.5, 0.0, 0.2894], ["Ga", 0.75, 0.25, 0.2894], ["Ga", 0.5, 0.5, 0.2894], ["Ga", 0.75, 0.75, 0.2894], ["Sb", 0.125, 0.375, 0.2412], ["Sb", 0.375, 0.125, 0.2412], ["Sb", 0.125, 0.875, 0.2412], ["Sb", 0.375, 0.625, 0.2412], ["Sb", 0.625, 0.375, 0.2412], ["Sb", 0.875, 0.125, 0.2412], ["Sb", 0.625, 0.875, 0.2412], ["Sb", 0.875, 0.625, 0.2412], ["Ga", 0.0, 0.25, 0.1929], ["Ga", 0.25, 0.0, 0.1929], ["Ga", 0.0, 0.75, 0.1929], ["Ga", 0.25, 0.5, 0.1929], ["Ga", 0.5, 0.25, 0.1929], ["Ga", 0.75, 0.0, 0.1929], ["Ga", 0.5, 0.75, 0.1929], ["Ga", 0.75, 0.5, 0.1929], ["Sb", 0.125, 0.125, 0.1447], ["Sb", 0.375, 0.375, 0.1447], ["Sb", 0.125, 0.625, 0.1447], ["Sb", 0.375, 0.875, 0.1447], ["Sb", 0.625, 0.125, 0.1447], ["Sb", 0.875, 0.375, 0.1447], ["Sb", 0.625, 0.625, 0.1447], ["Sb", 0.875, 0.875, 0.1447], ["Ga", 0.9955, 0.0057, 0.0947], ["Ga", 0.2408, 0.2597, 0.0976], ["Ga", 0.004, 0.5032, 0.0941], ["Ga", 0.2444, 0.7528, 0.095], ["Ga", 0.4977, 0.0007, 0.0963], ["Ga", 0.7511, 0.2506, 0.0973], ["Ga", 0.4964, 0.5096, 0.0963], ["Ga", 0.7405, 0.7588, 0.0939], ["Sb", 0.1273, 0.3773, 0.0453], ["Sb", 0.3715, 0.1366, 0.0533], ["Sb", 0.1189, 0.8813, 0.0461], ["Sb", 0.3689, 0.6273, 0.0444], ["Sb", 0.6265, 0.381, 0.052], ["Sb", 0.8735, 0.138, 0.0441], ["Sb", 0.6065, 0.8788, 0.0422], ["Sb", 0.8702, 0.6324, 0.0475], ["Ga", 0.9771, 0.2778, 0.99], ["Ga", 0.2606, 0.0075, 0.0044], ["Ga", 0.9812, 0.7621, 0.9975], ["Ga", 0.2885, 0.4624, 0.994], ["Ga", 0.4956, 0.2618, 0.006], ["Ga", 0.6979, 0.0537, 0.0057], ["Ga", 0.4338, 0.7896, 0.9925], ["Ga", 0.7737, 0.4753, 0.004], ["O", 0.9218, 0.7162, 0.5987], ["O", 0.1375, 0.6306, 0.6175], ["O", 0.1285, 0.6565, 0.5072], ["O", 0.4191, 0.3285, 0.6463], ["Zr", 0.942, 0.6051, 0.7564], ["Zr", 0.6834, 0.5911, 0.802], ["O", 0.8504, 0.3225, 0.8615], ["O", 0.2818, 0.0907, 0.7939], ["Zr", 0.8972, 0.1499, 0.887], ["O", 0.6757, 0.1128, 0.5043], ["O", 0.9347, 0.6041, 0.6839], ["O", 0.5307, 0.1531, 0.8321], ["O", 0.5239, 0.5903, 0.7809], ["O", 0.3185, 0.2926, 0.8862], ["O", 0.5671, 0.5362, 0.6774], ["O", 0.648, 0.3858, 0.6222], ["O", 0.6577, 0.7538, 0.7688], ["O", 0.5059, 0.5201, 0.5316], ["O", 0.5805, 0.2901, 0.9048], ["O", 0.047, 0.9918, 0.5328], ["O", 0.9062, 0.4159, 0.9828], ["O", 0.4456, 0.9022, 0.7424], ["Zr", 0.6651, 0.0496, 0.821], ["Zr", 0.487, 0.7373, 0.7461], ["Zr", 0.3989, 0.5231, 0.6692], ["O", 0.7259, 0.156, 0.8732], ["Zr", 0.443, 0.9687, 0.5893], ["O", 0.0428, 0.4332, 0.6136], ["Zr", 0.0609, 0.681, 0.5685], ["O", 0.0603, 0.1217, 0.7545], ["O", 0.3945, 0.7296, 0.939], ["Zr", 0.0394, 0.0028, 0.6959], ["O", 0.9033, 0.8514, 0.961], ["O", 0.5028, 0.5435, 0.9078], ["O", 0.2061, 0.8516, 0.9185], ["O", 0.6904, 0.478, 0.8542], ["Zr", 0.7075, 0.5155, 0.6546], ["O", 0.7341, 0.8533, 0.5891], ["O", 0.5511, 0.9693, 0.6531], ["O", 0.6384, 0.3888, 0.7827], ["O", 0.2271, 0.3044, 0.6011], ["O", 0.8416, 0.8946, 0.5018], ["O", 0.2943, 0.516, 0.7858], ["Zr", 0.1794, 0.7862, 0.8226], ["O", 0.4526, 0.0791, 0.9141], ["Zr", 0.5288, 0.0317, 0.7101], ["O", 0.9946, 0.1492, 0.673], ["O", 0.5105, 0.8066, 0.5971], ["O", 0.1397, 0.8227, 0.5815], ["O", 0.4158, 0.8761, 0.87], ["O", 0.0913, 0.7052, 0.8741], ["O", 0.0048, 0.4592, 0.8883], ["O", 0.5489, 0.7565, 0.6911], ["Zr", 0.3798, 0.2577, 0.706], ["O", 0.6036, 0.6778, 0.8536], ["O", 0.1558, 0.9277, 0.7858], ["Zr", 0.4513, 0.7223, 0.8795], ["O", 0.9299, 0.3091, 0.7726], ["O", 0.2116, 0.2488, 0.6954], ["O", 0.2988, 0.6833, 0.8632], ["Zr", 0.3674, 0.3573, 0.5809], ["O", 0.3467, 0.7159, 0.5349], ["O", 0.6137, 0.6018, 0.5914], ["O", 0.5264, 0.3123, 0.5681], ["O", 0.9809, 0.5096, 0.8117], ["O", 0.074, 0.7168, 0.9544], ["O", 0.8062, 0.9796, 0.8015], ["Zr", 0.9235, 0.4058, 0.5678], ["Zr", 0.774, 0.3457, 0.7494], ["O", 0.6791, 0.7455, 0.9299], ["O", 0.7559, 0.8699, 0.687], ["Zr", 0.6684, 0.5922, 0.9063], ["O", 0.7174, 0.169, 0.6334], ["O", 0.2583, 0.5312, 0.944], ["O", 0.1107, 0.2726, 0.963], ["O", 0.1368, 0.3089, 0.7994], ["Zr", 0.5644, 0.233, 0.6287], ["Zr", 0.3298, 0.9661, 0.9124], ["O", 0.9077, 0.9812, 0.7328], ["O", 0.8545, 0.0838, 0.5571], ["O", 0.3787, 0.637, 0.7174], ["Zr", 0.1278, 0.0616, 0.8236], ["O", 0.2945, 0.9253, 0.6198], ["Zr", 0.6543, 0.3114, 0.8419], ["Zr", 0.0084, 0.1558, 0.5517], ["Zr", 0.6349, 0.4404, 0.5624], ["O", 0.4629, 0.1246, 0.6044], ["O", 0.3798, 0.2766, 0.7743], ["O", 0.3412, 0.3617, 0.514], ["O", 0.9766, 0.5441, 0.5374], ["O", 0.1948, 0.9496, 0.7], ["O", 0.7967, 0.5107, 0.5912], ["O", 0.7377, 0.2026, 0.7964], ["O", 0.9416, 0.2573, 0.6055], ["Zr", 0.1895, 0.9864, 0.5703], ["O", 0.4276, 0.4141, 0.7198], ["O", 0.7957, 0.5169, 0.7547], ["O", 0.8096, 0.1935, 0.7202], ["Zr", 0.0799, 0.5247, 0.6678], ["Zr", 0.6047, 0.1135, 0.9181], ["O", 0.1637, 0.1687, 0.5238], ["O", 0.0291, 0.359, 0.6869], ["O", 0.8895, 0.7581, 0.7356], ["Zr", 0.2177, 0.6798, 0.9224], ["Zr", 0.8889, 0.7622, 0.6694], ["O", 0.0658, 0.2189, 0.8793], ["O", 0.3684, 0.9213, 0.9774], ["O", 0.9993, 0.8786, 0.659], ["Zr", 0.7662, 0.6825, 0.5778], ["O", 0.8906, 0.2446, 0.9387], ["O", 0.9786, 0.3026, 0.5257], ["Zr", 0.4338, 0.446, 0.7818], ["O", 0.1603, 0.7088, 0.693], ["Zr", 0.7729, 0.8737, 0.9154], ["O", 0.0909, 0.6932, 0.7865], ["Zr", 0.7696, 0.8699, 0.7511], ["Zr", 0.2904, 0.9613, 0.7494], ["Zr", 0.8667, 0.4136, 0.9183], ["O", 0.3885, 0.5074, 0.6021], ["O", 0.4062, 0.3577, 0.9714], ["O", 0.918, 0.9977, 0.9043], ["O", 0.7149, 0.4708, 0.9494], ["O", 0.2258, 0.0708, 0.9526], ["Zr", 0.8432, 0.2334, 0.6599], ["O", 0.638, 0.9995, 0.7566], ["Zr", 0.4501, 0.3894, 0.9072], ["Zr", 0.1018, 0.2679, 0.6373], ["O", 0.8389, 0.6604, 0.8126], ["Zr", 0.0909, 0.2814, 0.7403], ["O", 0.7847, 0.3821, 0.6856], ["O", 0.8383, 0.5799, 0.9023], ["O", 0.2382, 0.4997, 0.6842], ["Zr", 0.8852, 0.1135, 0.7707], ["O", 0.4767, 0.3692, 0.8405], ["O", 0.8934, 0.7876, 0.8811], ["O", 0.7589, 0.3514, 0.534], ["Zr", 0.3735, 0.2015, 0.8301], ["O", 0.6601, 0.958, 0.8735], ["O", 0.0933, 0.9243, 0.8565], ["O", 0.3006, 0.7696, 0.7766], ["O", 0.3317, 0.9954, 0.5437], ["O", 0.7442, 0.6856, 0.6469], ["Zr", 0.222, 0.6218, 0.7441], ["O", 0.5666, 0.9722, 0.5422], ["O", 0.5404, 0.1956, 0.6933], ["O", 0.3759, 0.0885, 0.7183], ["Zr", 0.4467, 0.6583, 0.5773], ["Zr", 0.025, 0.8542, 0.9096], ["O", 0.0789, 0.5251, 0.736], ["O", 0.3543, 0.6873, 0.6332], ["Zr", 0.6274, 0.8232, 0.6449], ["O", 0.734, 0.6882, 0.5186], ["O", 0.7114, 0.0073, 0.9501], ["Zr", 0.7441, 0.9797, 0.5448], ["Zr", 0.2216, 0.7764, 0.6407], ["O", 0.9643, 0.122, 0.8267], ["O", 0.5975, 0.1629, 0.9815], ["Zr", 0.194, 0.2087, 0.9178], ["Zr", 0.006, 0.3583, 0.8336], ["O", 0.252, 0.0875, 0.8707], ["Zr", 0.9469, 0.6236, 0.8595], ["O", 0.1103, 0.1111, 0.6025]]}, "structure_after_r2scan": {"lattice_angstrom": [[12.272, 0.0, 0.0], [0.0, 12.272, 0.0], [0.0, 0.0, 31.805]], "sites_fractional": [["Ga", 0.9757, 0.9584, 0.481], ["Ga", 0.2435, 0.2479, 0.4877], ["Ga", 0.0326, 0.5427, 0.4812], ["Ga", 0.2568, 0.7146, 0.4868], ["Ga", 0.5435, 0.0323, 0.4881], ["Ga", 0.741, 0.2389, 0.4891], ["Ga", 0.4456, 0.4498, 0.4832], ["Ga", 0.7693, 0.7672, 0.4713], ["Sb", 0.1242, 0.3779, 0.4384], ["Sb", 0.3817, 0.1256, 0.4418], ["Sb", 0.1355, 0.8638, 0.438], ["Sb", 0.3737, 0.6078, 0.4323], ["Sb", 0.6161, 0.3638, 0.4384], ["Sb", 0.8819, 0.1283, 0.4385], ["Sb", 0.619, 0.8797, 0.4329], ["Sb", 0.8857, 0.628, 0.4295], ["Ga", 0.0012, 0.2523, 0.3876], ["Ga", 0.2538, 0.0011, 0.3897], ["Ga", 0.0093, 0.755, 0.384], ["Ga", 0.243, 0.4933, 0.3848], ["Ga", 0.4966, 0.2447, 0.3868], ["Ga", 0.7532, 0.0044, 0.3874], ["Ga", 0.4983, 0.7469, 0.3862], ["Ga", 0.7448, 0.4954, 0.3884], ["Sb", 0.125, 0.125, 0.3376], ["Sb", 0.375, 0.375, 0.3376], ["Sb", 0.125, 0.625, 0.3376], ["Sb", 0.375, 0.875, 0.3376], ["Sb", 0.625, 0.125, 0.3376], ["Sb", 0.875, 0.375, 0.3376], ["Sb", 0.625, 0.625, 0.3376], ["Sb", 0.875, 0.875, 0.3376], ["Ga", 0.0, 0.0, 0.2894], ["Ga", 0.25, 0.25, 0.2894], ["Ga", 0.0, 0.5, 0.2894], ["Ga", 0.25, 0.75, 0.2894], ["Ga", 0.5, 0.0, 0.2894], ["Ga", 0.75, 0.25, 0.2894], ["Ga", 0.5, 0.5, 0.2894], ["Ga", 0.75, 0.75, 0.2894], ["Sb", 0.125, 0.375, 0.2412], ["Sb", 0.375, 0.125, 0.2412], ["Sb", 0.125, 0.875, 0.2412], ["Sb", 0.375, 0.625, 0.2412], ["Sb", 0.625, 0.375, 0.2412], ["Sb", 0.875, 0.125, 0.2412], ["Sb", 0.625, 0.875, 0.2412], ["Sb", 0.875, 0.625, 0.2412], ["Ga", 0.0, 0.25, 0.1929], ["Ga", 0.25, 0.0, 0.1929], ["Ga", 0.0, 0.75, 0.1929], ["Ga", 0.25, 0.5, 0.1929], ["Ga", 0.5, 0.25, 0.1929], ["Ga", 0.75, 0.0, 0.1929], ["Ga", 0.5, 0.75, 0.1929], ["Ga", 0.75, 0.5, 0.1929], ["Sb", 0.125, 0.125, 0.1447], ["Sb", 0.375, 0.375, 0.1447], ["Sb", 0.125, 0.625, 0.1447], ["Sb", 0.375, 0.875, 0.1447], ["Sb", 0.625, 0.125, 0.1447], ["Sb", 0.875, 0.375, 0.1447], ["Sb", 0.625, 0.625, 0.1447], ["Sb", 0.875, 0.875, 0.1447], ["Ga", 0.9951, 0.0051, 0.0943], ["Ga", 0.2414, 0.2586, 0.0978], ["Ga", 0.0033, 0.5039, 0.0944], ["Ga", 0.2445, 0.7512, 0.0943], ["Ga", 0.4971, 0.0003, 0.0962], ["Ga", 0.7522, 0.2492, 0.0968], ["Ga", 0.498, 0.5086, 0.0958], ["Ga", 0.7406, 0.7575, 0.0938], ["Sb", 0.1268, 0.3762, 0.0454], ["Sb", 0.3709, 0.1352, 0.0525], ["Sb", 0.1179, 0.8798, 0.0449], ["Sb", 0.3684, 0.6229, 0.0433], ["Sb", 0.6258, 0.3779, 0.0507], ["Sb", 0.8725, 0.1355, 0.0427], ["Sb", 0.6046, 0.8763, 0.0417], ["Sb", 0.8692, 0.6303, 0.0466], ["Ga", 0.9806, 0.2769, 0.9901], ["Ga", 0.2606, 0.0055, 0.0037], ["Ga", 0.9806, 0.7591, 0.9967], ["Ga", 0.2878, 0.4577, 0.9934], ["Ga", 0.4964, 0.2567, 0.0046], ["Ga", 0.6982, 0.0476, 0.005], ["Ga", 0.4326, 0.7863, 0.992], ["Ga", 0.7732, 0.473, 0.0031], ["O", 0.9208, 0.7085, 0.5967], ["O", 0.1332, 0.6243, 0.617], ["O", 0.128, 0.6491, 0.5056], ["O", 0.4183, 0.3176, 0.6441], ["Zr", 0.9427, 0.5952, 0.755], ["Zr", 0.6852, 0.5978, 0.8005], ["O", 0.848, 0.3188, 0.861], ["O", 0.2866, 0.0765, 0.7931], ["Zr", 0.8991, 0.1459, 0.8867], ["O", 0.674, 0.1062, 0.5032], ["O", 0.9359, 0.5938, 0.683], ["O", 0.532, 0.1423, 0.83], ["O", 0.5308, 0.5772, 0.7763], ["O", 0.319, 0.2839, 0.885], ["O", 0.5653, 0.5297, 0.6754], ["O", 0.6428, 0.3799, 0.6206], ["O", 0.6583, 0.7479, 0.7675], ["O", 0.5045, 0.5135, 0.5305], ["O", 0.5814, 0.282, 0.9035], ["O", 0.0468, 0.9839, 0.5312], ["O", 0.9067, 0.4142, 0.9821], ["O", 0.4471, 0.8916, 0.74], ["Zr", 0.6686, 0.042, 0.8196], ["Zr", 0.4855, 0.7252, 0.7438], ["Zr", 0.3985, 0.5119, 0.6676], ["O", 0.7279, 0.1484, 0.8727], ["Zr", 0.4425, 0.9594, 0.587], ["O", 0.0454, 0.4235, 0.612], ["Zr", 0.0604, 0.6742, 0.567], ["O", 0.0629, 0.1154, 0.7522], ["O", 0.3926, 0.7246, 0.9385], ["Zr", 0.0417, 0.9923, 0.6946], ["O", 0.8995, 0.8451, 0.9597], ["O", 0.5002, 0.5353, 0.9059], ["O", 0.2023, 0.8474, 0.9198], ["O", 0.6839, 0.4727, 0.8505], ["Zr", 0.706, 0.507, 0.653], ["O", 0.7327, 0.8443, 0.5869], ["O", 0.5546, 0.9603, 0.652], ["O", 0.6337, 0.3632, 0.78], ["O", 0.2285, 0.2945, 0.599], ["O", 0.8408, 0.8893, 0.4995], ["O", 0.3022, 0.5054, 0.7837], ["Zr", 0.1813, 0.7756, 0.8206], ["O", 0.4531, 0.0701, 0.9117], ["Zr", 0.5308, 0.0219, 0.7087], ["O", 0.9955, 0.1334, 0.669], ["O", 0.5088, 0.7983, 0.5959], ["O", 0.1406, 0.8144, 0.5796], ["O", 0.4078, 0.8702, 0.8686], ["O", 0.0916, 0.6986, 0.8727], ["O", 0.004, 0.4572, 0.887], ["O", 0.5499, 0.7483, 0.6894], ["Zr", 0.3795, 0.2467, 0.704], ["O", 0.6, 0.6733, 0.8517], ["O", 0.1564, 0.9164, 0.7823], ["Zr", 0.4489, 0.7184, 0.879], ["O", 0.9313, 0.3003, 0.7724], ["O", 0.2105, 0.24, 0.6935], ["O", 0.297, 0.6778, 0.8626], ["Zr", 0.3674, 0.35, 0.5786], ["O", 0.3448, 0.7089, 0.5339], ["O", 0.6137, 0.5952, 0.5894], ["O", 0.526, 0.3035, 0.5659], ["O", 0.9794, 0.5039, 0.8104], ["O", 0.0686, 0.7104, 0.9526], ["O", 0.8085, 0.9699, 0.7997], ["Zr", 0.9235, 0.3982, 0.5662], ["Zr", 0.7739, 0.3367, 0.748], ["O", 0.6749, 0.737, 0.9276], ["O", 0.7591, 0.8604, 0.685], ["Zr", 0.6651, 0.5822, 0.9041], ["O", 0.7195, 0.1643, 0.6322], ["O", 0.2522, 0.5283, 0.9447], ["O", 0.1121, 0.272, 0.9613], ["O", 0.1367, 0.3064, 0.798], ["Zr", 0.5648, 0.2247, 0.6268], ["Zr", 0.3259, 0.9626, 0.9119], ["O", 0.9095, 0.9737, 0.7313], ["O", 0.8545, 0.0769, 0.5541], ["O", 0.3776, 0.6272, 0.7148], ["Zr", 0.1302, 0.0477, 0.8211], ["O", 0.2938, 0.9189, 0.6172], ["Zr", 0.6578, 0.3043, 0.841], ["Zr", 0.0075, 0.1487, 0.5495], ["Zr", 0.6342, 0.4323, 0.5604], ["O", 0.4656, 0.1146, 0.6026], ["O", 0.3806, 0.2647, 0.7724], ["O", 0.3402, 0.3568, 0.5125], ["O", 0.9755, 0.5365, 0.5361], ["O", 0.1975, 0.9337, 0.6972], ["O", 0.7947, 0.501, 0.5898], ["O", 0.7451, 0.19, 0.7962], ["O", 0.9432, 0.2487, 0.6034], ["Zr", 0.19, 0.9781, 0.5678], ["O", 0.4281, 0.4023, 0.7176], ["O", 0.7948, 0.507, 0.7551], ["O", 0.816, 0.1863, 0.7191], ["Zr", 0.0805, 0.5143, 0.6663], ["Zr", 0.6055, 0.1048, 0.917], ["O", 0.1626, 0.1598, 0.5206], ["O", 0.0238, 0.3454, 0.6849], ["O", 0.8901, 0.7485, 0.7339], ["Zr", 0.2151, 0.675, 0.9221], ["Zr", 0.8899, 0.7514, 0.6675], ["O", 0.061, 0.2234, 0.8783], ["O", 0.367, 0.9177, 0.9764], ["O", 0.0038, 0.8655, 0.6584], ["Zr", 0.7653, 0.6741, 0.5755], ["O", 0.8933, 0.2407, 0.9383], ["O", 0.9786, 0.2962, 0.5239], ["Zr", 0.4411, 0.4323, 0.7797], ["O", 0.1609, 0.6941, 0.6923], ["Zr", 0.7702, 0.864, 0.9151], ["O", 0.0935, 0.6814, 0.7845], ["Zr", 0.7735, 0.8632, 0.7491], ["Zr", 0.2933, 0.9505, 0.747], ["Zr", 0.8691, 0.4094, 0.9184], ["O", 0.3877, 0.4994, 0.6009], ["O", 0.4054, 0.3525, 0.9698], ["O", 0.9298, 0.9963, 0.9045], ["O", 0.7155, 0.4648, 0.9479], ["O", 0.2271, 0.0702, 0.9517], ["Zr", 0.8473, 0.225, 0.6586], ["O", 0.6399, 0.9916, 0.755], ["Zr", 0.4504, 0.3799, 0.9057], ["Zr", 0.1046, 0.257, 0.6355], ["O", 0.8426, 0.6583, 0.8104], ["Zr", 0.0913, 0.2776, 0.7392], ["O", 0.7821, 0.3732, 0.684], ["O", 0.8337, 0.5727, 0.8988], ["O", 0.2377, 0.4856, 0.6823], ["Zr", 0.8889, 0.106, 0.7702], ["O", 0.4762, 0.3571, 0.839], ["O", 0.8922, 0.783, 0.8801], ["O", 0.7589, 0.3438, 0.5328], ["Zr", 0.3761, 0.1916, 0.8286], ["O", 0.6629, 0.951, 0.8726], ["O", 0.0983, 0.9107, 0.854], ["O", 0.3037, 0.7573, 0.7751], ["O", 0.3327, 0.9856, 0.5409], ["O", 0.7447, 0.6763, 0.6453], ["Zr", 0.2225, 0.6088, 0.7432], ["O", 0.5661, 0.9629, 0.5402], ["O", 0.5392, 0.1849, 0.691], ["O", 0.3753, 0.0775, 0.7158], ["Zr", 0.4445, 0.6503, 0.5758], ["Zr", 0.0244, 0.8494, 0.9088], ["O", 0.0793, 0.5096, 0.735], ["O", 0.3502, 0.6811, 0.6315], ["Zr", 0.6275, 0.8139, 0.6429], ["O", 0.7363, 0.6815, 0.5164], ["O", 0.7112, 0.9991, 0.9495], ["Zr", 0.7438, 0.9718, 0.5426], ["Zr", 0.2187, 0.7701, 0.6401], ["O", 0.969, 0.1089, 0.8262], ["O", 0.5969, 0.1557, 0.9801], ["Zr", 0.1915, 0.2063, 0.9162], ["Zr", 0.006, 0.353, 0.8326], ["O", 0.246, 0.0812, 0.8696], ["Zr", 0.9476, 0.618, 0.8583], ["O", 0.1117, 0.1037, 0.5997]]}, "definitions": "The barrier for holes is the channel's valence edge less the insulator's, and that for electrons is the insulator's conduction edge less the channel's. By our own rule, the glass's valence edge passes over one filled level for every 20 anions, which in oxides usually puts it 0.2 to 0.7 eV under the highest, and with nitrogen can put it further. Its conduction edge passes over up to as many empty levels that are spread over fewer than ten atoms.", "run_times": ["r²SCAN and HSE06 on the channel's crystal in our DFT code (8 atoms): 64 s on 16 vCPUs (AMD EPYC).", "melt, quench and vibrations of the glass with PET-MAD, 6 runs (99 atoms): 888 to 1,535 s each on 4 vCPUs (AMD EPYC, Intel Xeon).", "r²SCAN relaxation of the glass in our DFT code, 6 runs (99 atoms): 70 to 394 s each on 16 vCPUs (AMD EPYC, Intel Xeon).", "levels of the glass in our DFT code, once with HSE06 and twice with dielectric-dependent PBE0, 6 runs (99 atoms): 195 to 486 s each on 16 vCPUs (AMD EPYC, Intel Xeon).", "melt and quench of the insulator on the channel with PET-MAD, 10 runs (250 atoms): 532 to 1,293 s each on 16 vCPUs (AMD EPYC, Intel Xeon).", "r²SCAN relaxation of the stack in our DFT code, 10 runs (250 atoms): 265 to 673 s each on 16 vCPUs (AMD EPYC, Intel Xeon)."]}